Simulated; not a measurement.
{"formula": "Lu2Fe12P7", "space_group": "P-6", "property": "Bader charges", "method": {"name": "r²SCAN, with Bader's analysis of the density", "program": "our DFT code", "known_error": "In our tests on over 100 crystals, our DFT code's and VASP's mean charges of an element differed by 0.01 e in the median, and by about 0.3 e at most, in perchlorates, where our DFT code's match a calculation with all the electrons."}, "notes": ["Sites are numbered by element in the order of the structure's list, and are given only where an element's atoms differ by 0.05 e or more.", "A range is over the atoms of one site, which the magnetic order or its distortion makes unlike.", "A Bader charge is not an oxidation state: in a salt it's usually smaller, and in an alloy it also counts how the atoms share the space.", "Our own script averages the atoms' charges, and gives any maximum of the density on a bond between two like atoms of a non-metal or metalloid to those atoms.", "Electrons between the atoms, as in an electride, count as an atom's unless the density has a maximum there.", "The remaining notes are on the crystal's structure and ground state.", "r²SCAN puts the magnetic metals Cr, Fe and Co too low in energy beside many of their compounds, so one that has been made can seem unstable, most of all where that element is among its competing phases.", "A non-collinear magnetic order, of which none was calculated, may be lower.", "r²SCAN can give a metal moments that are too large, or that the real one lacks, and can choose the wrong order."], "caution": "The crystal's structure or ground state is in some doubt; see the notes after the results.", "values": {"mean_charges_e": {"Lu": 1.66, "Fe": 0.34, "P": -1.06}, "charges_of_unlike_sites_e": {"Fe1": 0.28, "Fe2": {"from": 0.15, "to": 0.23}, "Fe3": 0.24, "Fe4": 0.64, "P1": -0.84, "P2": -1.1, "P3": {"from": -1.12, "to": -1.05}}, "mean_basin_volumes_Å3": {"Lu": 12.9, "Fe": 10.5, "P": 15.2}}, "structure": {"cell": {"a": 9.195, "c": 3.523}, "sites": [["Lu", "1a", 0, 0, 0], ["Lu", "1d", "1/3", "2/3", 0.5], ["Fe", "3j", 0.0963, 0.3836, 0], ["Fe", "3j", 0.394, 0.2225, 0], ["Fe", "3k", 0.0583, 0.7698, 0.5], ["Fe", "3k", 0.5399, 0.115, 0.5], ["P", "1e", "2/3", "1/3", 0], ["P", "3j", 0.0775, 0.62, 0], ["P", "3k", 0.261, 0.055, 0.5]], "relaxed_in": "r²SCAN", "starting_structure": "a calculated one from the Materials Project"}, "ground_state": {"method": "r²SCAN", "program": "our DFT code", "energy_above_hull_meV_per_atom": 27, "magnetic_order": "antiferromagnetic"}, "notes_on_the_results": {"notes": ["The remaining notes are on the crystal's structure and ground state.", "In its magnetic order, a distortion strains the crystal by up to 0.4% and shifts atoms by up to 0.05 Å, which is averaged out in the structure that is given."]}, "run_times": {"this_property": ["Our DFT code, r²SCAN single point with Bader charges (42 atoms, 252 k-points, spin-polarised): 51 min on 16 vCPUs (AMD EPYC)."]}}